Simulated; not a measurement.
{"formula": "TlEuMnS3", "space_group": "P2_1/m", "property": "orbital make-up of the electronic states", "method": {"name": "r²SCAN, with Löwdin's projections of the states", "program": "our DFT code", "known_error": "In our tests on 61 crystals, our DFT code and VASP agreed within 0.05 eV on a centre and 1 point on a share nine times in ten, but another choice of orbitals often changes a share by 10 to 60% of itself, and typically moves a centre by 0.1 eV, or by 0.3 for an early metal's d and 0.7 for a metal's p."}, "notes": ["Our DFT code projects the states on free atoms' orbitals, made orthogonal by Löwdin's method, and our own script averages over energy, so counts and shares are approximate.", "A shell's centre is the mean energy of the middle 80% of its filled states, over all its element's atoms, and its marks are the means around their 10% and 90% points. Its count includes its share of the bonds, so a formally empty shell has one too.", "Energies are from the Fermi level, and states are counted down to −12 eV, or −17 for Tl 6s, Tl 6p, Eu 5d and S 3p. A shell may have gaps between its marks, so its centre is a mean and needn't be a level. Weight in a distant band can pull a mark far out, and the centre too.", "Densities of states are of both spins, and are converged to about 5%, except beside narrow peaks and in dips. Those at the Fermi level are averaged over about 0.1 eV, so beside a steep edge they take in its tail.", "The rest of the states lies in shells that aren't named, such as most elements' outer s, or in no orbital, as between the atoms. Most metals' empty p shells aren't projected on, so their neighbours' counts and shares take in part of that weight.", "The d shell of Eu is wide enough to take in part of the neighbours' states, so its weight in the filled states and at the Fermi level can be too high.", "These states are calculated without spin–orbit coupling, which would split Eu 4f and Tl 6p.", "The remaining notes are on the crystal's structure and ground state.", "r²SCAN can make the volume of a compound of divalent Eu 5% too small.", "r²SCAN can give a metal moments that are too large, or that the real one lacks, and can choose the wrong order."], "caution": "The crystal's structure or ground state is in some doubt; see the notes after the results.", "structure": {"cell": {"a": 7.14, "b": 4.49, "c": 9.299, "beta": 105.96}, "sites": [["Tl", "2e", 0.1445, 0.25, 0.1647], ["Eu", "2e", 0.7269, 0.25, 0.4256], ["Mn", "2e", 0.3844, 0.25, 0.8606], ["S", "2e", 0.0685, 0.25, 0.6777], ["S", "2e", 0.5477, 0.25, 0.6661], ["S", "2e", 0.6605, 0.25, 0.0741]], "relaxed_in": "r²SCAN", "starting_structure": "a calculated one from the Open Quantum Materials Database"}, "values": {"filled_shells": {"Tl 6s": {"electrons_per_atom": 1.9, "centre_eV": -5.1, "lower_mark_eV": -6.5, "upper_mark_eV": -1.9}, "Tl 6p": {"electrons_per_atom": 0.9, "centre_eV": null, "lower_mark_eV": null, "upper_mark_eV": -1.6}, "Eu 5d": {"electrons_per_atom": 1.6, "centre_eV": null, "lower_mark_eV": null, "upper_mark_eV": -1.6}, "Eu 4f": {"electrons_per_atom": 6.7, "centre_eV": -0.54, "lower_mark_eV": -0.9, "upper_mark_eV": -0.2}, "Mn 3d": {"electrons_per_atom": 5.3, "centre_eV": -3.42, "lower_mark_eV": -5.0, "upper_mark_eV": -1.4}, "S 3p": {"electrons_per_atom": 4.7, "centre_eV": -2.98, "lower_mark_eV": -5.2, "upper_mark_eV": -1.3}}, "states_at_the_fermi_level_per_eV_per_atom": 0.54, "mean_states_per_eV_per_atom_in_ranges_from_the_fermi_level": {"−1.5 to 0 eV": 1.05, "−0.3 to 0 eV": 0.5, "0 to 0.3 eV": 0.27, "0 to 1.5 eV": 0.19}, "shares_at_the_fermi_level_percent": {"Eu 4f": 78, "S 3p": 13, "Mn 3d": 5, "Eu 5d": 1, "Tl 6p": 1, "the rest": 1}, "states_at_the_fermi_level_per_eV_per_atom_of_its_element": {"Tl 6s": 0.009, "Tl 6p": 0.026, "Eu 5d": 0.042, "Eu 4f": 2.51, "Mn 3d": 0.16, "S 3p": 0.14}}, "ground_state": {"method": "r²SCAN", "program": "our DFT code", "energy_above_hull_meV_per_atom": 30, "magnetic_order": "antiferromagnetic"}, "notes_on_the_results": {"notes": ["Part of Tl 6p lies far down, among the s bands, which pull its lower mark down to −12.8 eV, and can pull its centre too, which comes out at −4.53 eV, so neither is given as a value.", "Part of Eu 5d lies far down, among the s bands, which pull its lower mark down to −12.6 eV, and can pull its centre too, which comes out at −4.84 eV, so neither is given as a value.", "Within 1.5 eV of the Fermi level the density of states, per eV and atom and averaged over about 0.1 eV, is highest (2.56) at −0.45 eV. It stays above half of that from −0.78 to −0.33 eV. Unaveraged, it is under 0.002, as in a gap or a very light band, from about +0.62 to +0.92 eV.", "The remaining notes are on the crystal's structure and ground state.", "r²SCAN puts europium's filled 4f states too high, which often closes a gap. In that functional the crystal's electrons nearly fill whole bands, so the real one may well be a semiconductor."]}, "run_times": {"this_property": ["Our DFT code, r²SCAN single point with density of states (12 atoms, 160 k-points, 1,200-point k-mesh for the density of states, spin-polarised): 3.4 min on 16 vCPUs (AMD EPYC)."]}}